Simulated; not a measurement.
{"formula": "Nb3V2Si3", "space_group": "P6_3/mcm", "property": "relaxed structure and formation energy", "method": {"name": "r²SCAN", "program": "dft", "known_error": "On alloys and other crystals with few anions or none in our tests, it missed measured formation enthalpies by 0.05 eV per atom and volumes by 1.5% on average. Its competing phases and elements may have used any of our builds. Put on one zero, their energies agreed within 0.13 meV per atom in nine of ten, but about one magnetic run in fifty ended in another state."}, "notes": ["A learned potential took the relaxation's first steps, and DFT finished it. No distortion of lower symmetry was looked for, except any that an order of spins or orbitals brings, so the crystal may be unstable against one.", "The hull is built from a list of measured and predicted phases of these elements, in the same method. Most of those were relaxed by a learned potential and then loosely by DFT, which in a few left the potential's cell as it was.", "In our tests the cohesive energies of 22 transition metals missed by 0.4 eV per atom on average, and a compound carries its elements' errors in proportion.", "The states at the Fermi level are averaged over about 0.1 eV.", "The formation energy is relative to bcc Nb, bcc V and diamond Si.", "Our list of phases has no other structure of this formula, so none was compared."], "structure": {"cell": {"a": 7.385, "c": 4.983}, "sites": [["Nb", "6g", 0.2462, 0, 0.25], ["V", "4d", "1/3", "2/3", 0], ["Si", "6g", 0.5973, 0, 0.25]], "relaxed_in": "r²SCAN", "before_relaxation": {"source": "a guess, made by putting other elements into another crystal's structure, and relaxing or resizing it with learned potentials", "space_group": "P6_3/mcm", "cell": {"a": 7.404, "c": 4.988}, "sites": [["Nb", "6g", 0.2451, 0, 0.25], ["V", "4d", "1/3", "2/3", 0], ["Si", "6g", 0.5952, 0, 0.25]]}}, "values": {"formation_energy_eV_per_atom": -0.684, "energy_above_hull_meV_per_atom": 20, "cohesive_energy_eV_per_atom": 6.01, "band_gap_eV": 0.0, "states_at_fermi_level_per_eV_per_atom": 0.69, "unenhanced_sommerfeld_coefficient_mJ_per_K2_per_mol_of_atoms": 1.62, "density_g_per_cm3": 6.56, "volume_Å3_per_atom": 14.71, "magnetic_order": "none", "dimensions_of_bonding": 3, "is_polar": false, "nearest_neighbours_Å": {"V–V": 2.49, "V–Si": 2.57, "Nb–Si": 2.59}, "neighbours": {"Nb": "5 Si (1 at 2.59, 2 at 2.60 and 2 at 2.75 Å), 6 Nb (4 at 3.08 and 2 at 3.15 Å) and 4 V at 3.10 Å", "V": "2 V at 2.49 Å, 6 Si at 2.57 Å and 6 Nb at 3.10 Å", "Si": "4 V at 2.57 Å, 5 Nb (1 at 2.59, 2 at 2.60 and 2 at 2.75 Å) and 2 Si at 2.88 Å"}, "lowest_mixture_of_other_formulas": [{"formula": "NbVSi", "space_group": "Pnma", "share_of_atoms": 0.583, "formation_energy_eV_per_atom": -0.712, "structure_is_from": "OQMD"}, {"formula": "Nb4V2Si5", "space_group": "Ibam", "share_of_atoms": 0.306, "formation_energy_eV_per_atom": -0.678, "structure_is_from": "the Materials Project"}, {"formula": "Nb5Si3", "space_group": "I4/mcm", "share_of_atoms": 0.111, "formation_energy_eV_per_atom": -0.738, "structure_is_from": "the Materials Project"}], "energy_above_that_mixture_meV_per_atom": 20}, "notes_on_the_results": {"notes": ["The relaxed crystal is itself among the listed phases, one built by analogy with a form of Nb₃V₂Ge₃.", "No lower state came from starting with parallel or opposed spins."]}, "run_times": {"relaxation_and_ground_state": ["The learned potential PET-OMat, first guess at the structure, which DFT may not use (16 atoms): 10 s on 4 vCPUs (AMD EPYC).", "r²SCAN single point, 9 runs (16 atoms): from 9 s (175 k-points, light settings) to 25 s (175 k-points, spin-polarised, light settings) on 4 vCPUs (AMD EPYC), summing to 2.5 min.", "r²SCAN single point, 4 runs (spin-polarised, light settings): from 12 s (16 atoms, 175 k-points) to 32 s (32 atoms, 126 k-points) on 16 vCPUs (AMD EPYC), summing to 77 s.", "r²SCAN relaxation (16 atoms, 200 k-points, 4 steps): 9 s on 16 vCPUs (AMD EPYC).", "r²SCAN single point with band energies (16 atoms, 216 k-points, bands at 104 k-points): 14 s on 16 vCPUs (AMD EPYC).", "Together these used 37 vCPU-minutes."]}}